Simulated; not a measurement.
{"step": "cyclo[C(O)CCHCH2CHCCH2CH2]* → CCHCH2CHCCH2CH2CO*", "face": "Pt(111)", "about": "Part of a network of reactions for the thermal atomic layer deposition of Pt on itself. The slab was cut from the crystal at rev-vdW-DF2's lattice (a = 3.954 Å), and is 6.8 Å thick, with its lowest 50% of atoms held. In rev-vdW-DF2's tests of this slab with Cl, CO and an adatom, a finer k-mesh than the energies' moved an energy of adsorption by up to 0.02 eV (1.5%), a wider cell (where the site was the same) by 0.03 eV (1.7%), and more held layers by 0.04 eV (2.7%), where the percentages are of those energies' mean size.", "method": "Plane-wave PAW DFT in our DFT code. rev-vdW-DF2 made the structures and vibrations, from starts that learned potentials proposed, and r²SCAN+rVV10, optB88-vdW and RPBE are single points on those structures. optB88-vdW is close kin to rev-vdW-DF2, so their agreement shows little, and RPBE has no dispersion, so it binds large fragments too weakly. A star marks what is adsorbed. Each fragment is alone in its cell on a clean face, where a film that grows is crowded and rough. Energies are electronic, with no zero-point energy unless they say so. The slab is Pt76, with its lowest 38 atoms held, in a cell of 1.29 nm² by 25 Å, with a dipole correction. Its k-mesh is 2×2 shifted for structures and 3×3 shifted for energies, which are extrapolated from a Gaussian smearing of 0.2 eV. Each energy had a search for lower electronic states. rev-vdW-DF2's also tested for a magnet, and the other methods have spin only where it found one. Wavenumbers are with the slab held still, so by the reduced mass the stretch of a bond to one of its atoms is too low, by up to about half where that atom is much the lighter. Reactants and products are each at their lowest found, and apart, from runs that aren't among those timed here. Atoms count as bonded within 1.22 times the sum of their covalent radii plus 0.1 Å, and hollows of different stacking aren't told apart.", "search": "The learned potential PET-MAD began 18 scans and 40 guesses with the bonds half made, and refined the lowest, which it also tried at 24 other places. Another learned potential climbed from 32 copies of the lowest tops. DFT tried 1 of the lowest paths, and a lower one may exist. Moves between sites and conformers are taken to be faster than the step. One calculator jumped between all these structures, which is the likely cause of any warning on its trajectory's energy.", "known_errors": ["Against 15 barriers of small molecules on Ru, Rh, Ir and NiAl, derived from measurements (three are those of functionals that match molecular beams, one of them RPBE), the mean absolute error was 0.41 eV (46% of the mean size) in rev-vdW-DF2, 0.50 (55%) in r²SCAN+rVV10, 0.35 (39%) in optB88-vdW and 0.16 (18%) in RPBE. On average rev-vdW-DF2 put the 7 from the gas 0.56 eV (77%) too low, the 5 splittings on the surface 0.29 eV (31%) too low and the 3 recombinations 0.28 eV (22%) too high. In rev-vdW-DF2, 29 differences between them of over 0.2 eV (0.87 on average) were 58% off, and 86% had the right sign. So rev-vdW-DF2 missed our pass mark (0.2 eV and 25%, with differences under 50% off and 85% right in sign). RPBE met it. Trends between faces are barely tested. No measured case had a halogen, a precursor or a large ligand, or was on Mo or a silicide.", "A random 162 steps were searched again on PET-MAD alone, about three times as hard and from another seed. In rev-vdW-DF2 its top was over 0.1 eV lower (about 14% of a typical barrier) in 24, and that much higher in 11. Only 10 of the lower ones were converged saddles that lead to the products, and those were at most 0.5 eV lower.", "As a test of the program alone, VASP made r²SCAN+rVV10 single points on the same structures for 1099 steps of smaller fragments without spin. Its barriers differed from our DFT code's by a mean 0.004 eV (0.6% of their mean size), and by at most 0.03."], "outcome": "The top is a saddle that was converged on DFT's forces, with a negative curvature along its mode. DFT relaxations from its two sides gave the structures before and after it. Those could stop at 0.05 eV/Å, so either may be a shelf and no true minimum.", "top_above_the_reactants_eV": {"rev-vdW-DF2": 0.97, "r²SCAN+rVV10": 0.92, "optB88-vdW": 1.04, "RPBE": 1.0, "range": "0.12 eV, 12% of their mean size (0.12 eV without RPBE)"}, "reaction_energy_eV": {"rev-vdW-DF2": -0.65, "r²SCAN+rVV10": -0.78, "optB88-vdW": -0.66, "RPBE": -0.85, "range": "0.20 eV, 27% of their mean size (0.13 eV without RPBE)", "signs": "agree"}, "rates": {"about": "By transition-state theory, at kT/h over the highest in free energy of the top and the two sides, with no tunnelling, diffusion or count of equivalent paths. Where two fragments meet, a constant is per site, and is to be multiplied by both coverages. The adsorbate's atoms vibrate harmonically on a rigid slab, with imaginary modes and those under 50 cm⁻¹ raised to that, which understates the entropy of what is loosely bound.", "°C": [200, 300, 400], "forward": {"rev-vdW-DF2_zero_point_change_to_the_top_eV": -0.06, "rev-vdW-DF2_prefactor_over_the_top_at_300_°C_per_s": "1.1e+13", "log10_rate_constant_per_s": {"rev-vdW-DF2": [3.3, 5.0, 6.3], "r²SCAN+rVV10": [3.8, 5.5, 6.7], "optB88-vdW": [2.6, 4.5, 5.8], "RPBE": [3.0, 4.8, 6.1], "range": [1.2, 1.0, 0.9], "range_without_RPBE": [1.2, 1.0, 0.9]}}, "backward": {"rev-vdW-DF2_zero_point_change_to_the_top_eV": -0.03, "rev-vdW-DF2_prefactor_over_the_top_at_300_°C_per_s": "1.6e+12", "log10_rate_constant_per_s": {"rev-vdW-DF2": [-4.8, -1.8, 0.3], "r²SCAN+rVV10": [-5.5, -2.4, -0.2], "optB88-vdW": [-5.6, -2.5, -0.3], "RPBE": [-7.2, -3.8, -1.4], "range": [2.4, 2.0, 1.7], "range_without_RPBE": [0.8, 0.7, 0.6]}}}, "in_rev-vdW-DF2": {"apart": {"cyclo[C(O)CCHCH2CHCCH2CH2]*": "O to 1 Pt; C to 2 Pt (×2); C to 1 Pt (×2)", "CCHCH2CHCCH2CH2CO*": "C to 3 Pt; C to 1 Pt (×3); C to 2 Pt"}, "along_the_path": {"before": {"eV_against_the_top_on_the_structures_mesh": -0.97, "parting_C2–C3_Å": 1.46, "bonded": "O to 1 Pt; C to 2 Pt (×2); C to 1 Pt (×2)"}, "top": {"eV_against_the_top_on_the_structures_mesh": 0.0, "parting_C2–C3_Å": 1.95, "bonded": "O to 1 Pt; C to 1 Pt (×3); C to 3 Pt; C to 2 Pt"}, "after": {"eV_against_the_top_on_the_structures_mesh": -0.8, "parting_C2–C3_Å": 2.86, "bonded": "O to 1 Pt; C to 1 Pt (×3); C to 3 Pt; C to 2 Pt"}}, "at_the_top": {"bonds_to_the_slab_Å": {"O1–Pt(s)": [2.14], "C2–Pt(s)": [2.11], "C3–Pt(s)": [2.0, 2.1, 2.34], "C4–Pt(s)": [2.15], "C9–Pt(s)": [2.08], "C11–Pt(s)": [2.03, 2.12]}, "own_bonds_Å": {"O1–C2": 1.25, "C3–C4": 1.44, "C4–C6": 1.53, "C6–C9": 1.54, "C9–C11": 1.49, "C11–C12": 1.52, "C2–C15": 1.51, "C12–C15": 1.54}, "bader_charge_e": -0.29, "bader_charges_e": {"O1": -1.03, "C2": 0.78, "C3": -0.25, "C4": -0.04, "C6": 0.04, "C9": -0.04, "C11": -0.12, "C12": 0.05, "C15": 0.04}, "work_function_eV": {"clean": 5.95, "with_it": 4.68}, "d_band_centre_of_the_bonded_atoms_when_clean_eV": -2.18, "largest_move_of_a_slab_atom_Å": 0.42, "wavenumbers_cm-1": "499i 144 160 204 214 243 273 306 347 358 405 413 435 505 527 570 592 672 723 774 805 858 865 908 941 959 984 992 1017 1062 1138 1152 1156 1172 1201 1256 1276 1291 1328 1392 1413 1428 1432 2856 2919 2929 2949 2973 2981 2998 3021", "structure_Å": "O1 0.00 0.00 2.04; C2 -0.06 1.25 2.13; C3 -1.68 2.04 1.39; C4 -2.25 3.16 2.08; H5 -3.19 2.96 2.61; C6 -1.44 4.29 2.70; H7 -2.11 5.17 2.75; H8 -1.21 4.05 3.76; C9 -0.15 4.74 1.99; H10 0.27 5.62 2.52; C11 0.92 3.74 1.72; C12 1.50 3.00 2.91; H13 2.45 2.51 2.63; H14 1.71 3.71 3.73; C15 0.50 1.92 3.36; H16 -0.31 2.34 3.96; H17 0.99 1.14 3.97; Pt(s) 0.20 -0.49 -0.03; Pt(s) 0.10 2.35 0.33; Pt(s) -2.46 0.71 0.10; Pt(s) -2.76 3.62 0.05; Pt(s) -0.49 5.32 0.02; Pt(s) 2.16 4.18 0.17"}}, "run_times": ["a search for a fragment's poses with the learned potential PET-MAD (93 atoms): 896 s on 16 vCPUs (Intel Xeon).", "a search for a step's saddles with the learned potential PET-MAD (93 atoms): 1,115 s on 16 vCPUs (AMD EPYC).", "rev-vdW-DF2 search for a saddle and its ends in our DFT code, with the learned potential PET-MAD choosing the steps (93 atoms): 1,706 s on 16 vCPUs (Intel Xeon).", "rev-vdW-DF2 relaxation of a slab in our DFT code (76 atoms): 85 s on 16 vCPUs (Intel Xeon).", "rev-vdW-DF2 single point on a slab in our DFT code, with a search for lower electronic states, 3 runs (76 to 93 atoms): 26 to 564 s each on 16 vCPUs (AMD EPYC).", "r²SCAN+rVV10 single point on a slab in our DFT code, with a search for lower electronic states, 2 runs (76 to 93 atoms): 201 to 283 s each on 16 vCPUs (AMD EPYC).", "optB88-vdW single point on a slab in our DFT code, with a search for lower electronic states, 2 runs (76 to 93 atoms): 106 to 136 s each on 16 vCPUs (AMD EPYC).", "RPBE single point on a slab in our DFT code, with a search for lower electronic states, 2 runs (76 to 93 atoms): 60 to 88 s each on 16 vCPUs (AMD EPYC, Intel Xeon).", "searches for saddles and their ends with a learned potential, and not DFT (93 atoms): 12 s on one shared H100.", "rev-vdW-DF2 force constants of an adsorbate by finite differences in our DFT code, 3 runs (93 atoms): 658 to 1,452 s each on 16 vCPUs (AMD EPYC)."]}